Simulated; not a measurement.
{"formula": "KCaIBr2", "space_group": "Cmcm", "property": "relaxed structure and formation energy", "method": {"name": "r²SCAN+rVV10", "program": "dft"}, "notes": ["A learned potential took the relaxation's first steps, and DFT finished it. No distortion of lower symmetry was looked for, except any that an order of spins or orbitals brings, so the crystal may be unstable against one.", "The values with spin–orbit coupling rest on a further run, with no atom moved. All the others leave it out.", "The hull is built from a list of measured and predicted phases of these elements, in the same method. Most of those were relaxed by a learned potential and then loosely by DFT, which in a few left the potential's cell as it was.", "The formation energy is relative to bcc K, fcc Ca, solid I₂ and solid Br₂.", "Our list of phases has no other structure of this formula, so none was compared.", "The gap of a halide in r²SCAN+rVV10 is typically 25 to 35% too narrow, by our tests.", "With spin–orbit coupling a gap in r²SCAN+rVV10 is usually too narrow, so it needn't be nearer the real one than the gap without."], "structure": {"cell": {"a": 4.257, "b": 13.713, "c": 11.662}, "sites": [["K", "4c", 0, 0.2264, 0.25], ["Ca", "4a", 0, 0, 0], ["I", "4c", 0, 0.926, 0.25], ["Br", "8f", 0, 0.3638, 0.5554]], "relaxed_in": "r²SCAN+rVV10", "before_relaxation": {"source": "a calculated one, made by putting other elements into a structure from the Materials Project or the Crystallography Open Database and relaxing it with the learned potential PET-OMat", "space_group": "Cmcm", "cell": {"a": 4.342, "b": 14.805, "c": 11.636}, "sites": [["K", "4c", 0, 0.23, 0.25], ["Ca", "4a", 0, 0, 0], ["I", "4c", 0, 0.9187, 0.25], ["Br", "8f", 0, 0.3741, 0.561]]}}, "values": {"formation_energy_eV_per_atom": -2.052, "energy_above_hull_meV_per_atom": 17, "cohesive_energy_eV_per_atom": 3.56, "band_gap_eV": 4.22, "gap_is_direct": true, "least_direct_gap_eV": 4.22, "density_g_per_cm3": 3.57, "volume_Å3_per_atom": 34.04, "magnetic_order": "none", "formation_energy_with_spin_orbit_eV_per_atom": -2.044, "band_gap_with_spin_orbit_eV": 4.08, "least_direct_gap_with_spin_orbit_eV": 4.11, "dimensions_of_bonding": 3, "is_polar": false, "nearest_neighbours_Å": {"Ca–Br": 2.9, "Ca–I": 3.09, "K–Br": 3.35}, "neighbours": {"K": "6 Br (4 at 3.35 and 2 at 4.03 Å) and 3 I (2 at 3.47 and 1 at 4.12 Å)", "Ca": "4 Br at 2.90 Å and 2 I at 3.09 Å [CaBr₄I₂ octahedron, angles 86 to 94°]", "I": "2 Ca at 3.09 Å (142° apart) and 3 K (2 at 3.47 and 1 at 4.12 Å)", "Br": "2 Ca at 2.90 Å (94° apart) and 3 K (2 at 3.35 and 1 at 4.03 Å)"}, "lowest_mixture_of_other_formulas": [{"formula": "KCaBr3", "space_group": "Cmcm", "share_of_atoms": 0.667, "formation_energy_eV_per_atom": -2.205, "structure_is_from": "the Materials Project"}, {"formula": "KCaI3", "space_group": "Cmcm", "share_of_atoms": 0.333, "formation_energy_eV_per_atom": -1.798, "structure_is_from": "the Materials Project"}], "energy_above_that_mixture_meV_per_atom": 17}, "notes_on_the_results": {"notes": ["Through its 2 I and 4 Br, Ca shares edges with 2 Ca, and corners with 2 Ca (Ca–I–Ca 142°). That count leaves out K.", "No moments survive from a start with parallel spins.", "The band gap is direct, at the zone-boundary point k = (0, 1, 0). The valence bands are as high at Γ, to within 0.01 eV. Here k is in the reciprocal axes of the conventional cell."], "on_the_method": {"known_error": "On compounds with a large volume per atom in our tests, it missed measured formation enthalpies by 0.06 eV per atom and volumes by 1.7% on average. Its competing phases and elements may have used any of our builds. Put on one zero, their energies agreed within 0.13 meV per atom in nine of ten, but about one magnetic run in fifty ended in another state."}}, "run_times": {"relaxation_and_ground_state": ["The learned potential PET-MAD, first guess at the structure, which DFT may not use (10 atoms): 15 s on 4 vCPUs (AMD EPYC).", "r²SCAN+rVV10 single point, 3 runs (10 atoms): from 5 s (24 k-points) to 11 s (24 k-points, spin-polarised) on 4 vCPUs (AMD EPYC), summing to 26 s.", "r²SCAN+rVV10 relaxation (10 atoms, 24 k-points, 7 steps): 16 s on 4 vCPUs (AMD EPYC).", "r²SCAN+rVV10 single point with band energies (10 atoms, 24 k-points, bands at 57 k-points): 9 s on 16 vCPUs (Intel Xeon).", "r²SCAN+rVV10 single point with band energies (10 atoms, 24 k-points, bands at 8 k-points): 7 s on 4 vCPUs (AMD EPYC).", "r²SCAN+rVV10+SOC single point with band energies, 2 runs (10 atoms, 24 k-points): 10 s (with a search for the band edges over many further k-points) and 15 s (bands at 9 k-points) on 16 vCPUs.", "Together these used 13 vCPU-minutes."]}}